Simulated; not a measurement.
{"formula": "Ba4SrF10", "space_group": "I4/m", "property": "Bader charges", "method": {"name": "r²SCAN, with Bader's analysis of the density", "program": "our DFT code", "known_error": "In our tests on over 100 crystals, our DFT code's and VASP's mean charges of an element differed by 0.01 e in the median, and by about 0.3 e at most, in perchlorates, where our DFT code's match a calculation with all the electrons."}, "notes": ["A Bader charge is not an oxidation state: in a salt it's usually smaller, and in an alloy it also counts how the atoms share the space.", "Our own script averages the atoms' charges, and gives any maximum of the density on a bond between two like atoms of a non-metal or metalloid to those atoms.", "The remaining notes are on the crystal's structure and ground state.", "The gap of a halide in r²SCAN is typically 25 to 35% too narrow, by our tests."], "values": {"mean_charges_e": {"Ba": 1.71, "Sr": 1.73, "F": -0.86}, "mean_basin_volumes_Å3": {"Ba": 24.0, "Sr": 17.1, "F": 16.4}}, "structure": {"cell": {"a": 9.664, "c": 6.119}, "sites": [["Ba", "8h", 0.2024, 0.3991, 0], ["Sr", "2a", 0, 0, 0], ["F", "4d", 0, 0.5, 0.25], ["F", "16i", 0.0967, 0.1931, 0.2406]], "relaxed_in": "r²SCAN", "starting_structure": "a calculated one from the Alexandria database"}, "ground_state": {"method": "r²SCAN", "program": "our DFT code", "energy_above_hull_meV_per_atom": 8, "magnetic_order": "none"}, "notes_on_the_results": {"notes": ["The basins leave out 3% of the cell, where the density is under 0.001 electrons per bohr³."]}, "run_times": {"this_property": ["Our DFT code, r²SCAN single point with Bader charges (15 atoms, 160 k-points): 18 s on 4 vCPUs (AMD EPYC)."]}}